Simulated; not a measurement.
{"formula": "Sr2BiGeS5", "space_group": "Cmc2_1", "property": "surface energy and work function", "of": {"face": "(1 0 0)", "termination": "Sr2BiGeS5, with Sr2BiGeS5 at 2.12 Å beneath it as cut"}, "method": {"name": "r²SCAN+rVV10 on a slab", "program": "dft", "known_error": "In our r²SCAN tests, work functions were 0.2 eV too low on average and up to 0.7 (37 faces of 16 crystals), and five elements' mean surface energies within 21% of measurement; compounds' are untested."}, "notes": ["The surface stress is rough: in our test on one face of a metal, it went from 0.8 to 1.9 N/m with the mesh and the thickness.", "The cut breaks 11.5 Sr–S (3.04 to 3.26 Å), 3.8 Bi–S (2.80 to 2.95 Å) and 1.9 Ge–S (2.33 Å) bonds per nm², for the two new faces together.", "The slab is bare and stoichiometric. A learned potential (PET-OMat) chose its cut and starting positions, from which r²SCAN+rVV10 relaxed it, with its middle held. A reconstruction may have been missed, and no other thickness was tried.", "The values leave out spin–orbit coupling."], "values": {"surface_energy_J_per_m2": 0.79, "work_function_eV": 4.64, "tensile_surface_stress_averaged_over_directions_N_per_m": 0.0, "outer_atoms_move_out_from_slab_middle_A": {"S": {"least": -0.23, "greatest": 0.33}, "Ge": 0.04, "Sr": -0.29, "Bi": -0.21}}, "structure": {"cell": {"a": 4.246, "b": 17.356, "c": 12.026}, "sites": [["Sr", "4a", 0, 0.1122, 0], ["Sr", "4a", 0, 0.1239, 0.3543], ["Bi", "4a", 0, 0.2048, 0.6512], ["Ge", "4a", 0, 0.453, 0.2536], ["S", "4a", 0, 0.0264, 0.6794], ["S", "4a", 0, 0.2884, 0.0002], ["S", "4a", 0, 0.3249, 0.3156], ["S", "4a", 0, 0.3527, 0.6762], ["S", "4a", 0, 0.4934, 0.924]], "relaxed_in": "r²SCAN+rVV10", "starting_structure": "a calculated one from the Alexandria database", "slab": {"atoms": 90, "thickness_A": 10.6, "surface_cell": {"a": 12.03, "b": 17.36, "gamma": 90.0}}}, "ground_state": {"method": "r²SCAN+rVV10", "program": "dft", "energy_above_hull_meV_per_atom": 36, "magnetic_order": "none"}, "notes_on_the_results": {"notes": ["The remaining notes are on the crystal's structure and ground state.", "Spin–orbit coupling takes the ground state's density of states at the Fermi level from 0.04 to 0.12 per eV per atom."]}, "run_times": {"this_property": ["The learned potential PET-OMat, first guess at the structure, which DFT may not use (18 atoms): 17 s on 4 vCPUs (AMD EPYC).", "The learned potential PET-OMat, screening and relaxations of candidate slabs, 3 runs (at most 112 atoms): from 89 s (1 face) to 6.3 min (14 faces) on 16 vCPUs (AMD EPYC), summing to 9.3 min.", "r²SCAN+rVV10 relaxation in a fixed cell, 5 runs (cell with vacuum): from 34 s (36 atoms, 27 k-points, 5 steps) to 2.7 min (72 atoms, 12 k-points, 8 steps) on 16 vCPUs (AMD EPYC), summing to 8.0 min.", "r²SCAN+rVV10 single point, 8 runs: from 37 s (18 atoms, 520 k-points) to 3.0 min (72 atoms, 24 k-points, cell with vacuum) on 16 vCPUs, summing to 13 min.", "r²SCAN+rVV10 single point with band energies (72 atoms, 24 k-points, bands at 14 k-points, cell with vacuum): 4.4 min on 16 vCPUs (AMD EPYC).", "Together these used 9.2 vCPU-hours.", "These runs were for 5 cuts of its faces together."]}}